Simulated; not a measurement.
{"formula": "C3H8O6P2Zn", "space_group": "P2_1/c", "property": "orbital make-up of the electronic states", "method": {"name": "r²SCAN+rVV10, with Löwdin's projections of the states", "program": "our DFT code", "known_error": "In our tests on 61 crystals, our DFT code and VASP agreed within 0.05 eV on a centre and 1 point on a share nine times in ten, but another choice of orbitals often changes a share by 10 to 60% of itself, and typically moves a centre by 0.1 eV, or by 0.3 for an early metal's d and 0.7 for a metal's p."}, "notes": ["Our DFT code projects the states on free atoms' orbitals, made orthogonal by Löwdin's method, and our own script averages over energy, so counts and shares are approximate.", "A shell's centre is the mean energy of the middle 80% of its filled states, over all its element's atoms, and its marks are the means around their 10% and 90% points. Its count includes its share of the bonds, so a formally empty shell has one too.", "What a shell has below the lowest energy that is counted, as in the 2s bands of N, O and F, is left out, so its count can be short.", "In our tests against measurement (in arXiv:1505.05245 and arXiv:2007.11150), r²SCAN put the d states of Zn and Cd 1.6 to 3.2 eV too high.", "Energies are from the valence-band top, and states are counted down to −12 eV, or −17 for Zn 3d. A shell may have gaps between its marks, so its centre is a mean and needn't be a level. Weight in a distant band can pull a mark far out, and the centre too.", "The shares of the highest filled and the lowest empty state are means over any states that are degenerate with them. Those within 0.3 eV can differ, since a flatter band nearby can outweigh that state.", "The remaining notes are on the crystal's structure and ground state.", "The gap in r²SCAN+rVV10 is typically 20 to 30% too narrow, by our tests."], "caution": "Some of these results are doubtful; see the notes after them.", "values": {"filled_shells": {"Zn 3d": {"electrons_per_atom": 9.9, "centre_eV": -3.52, "lower_mark_eV": -5.3, "upper_mark_eV": -1.3}, "H 1s": {"electrons_per_atom": 0.6, "centre_eV": -4.72, "lower_mark_eV": -9.4, "upper_mark_eV": -1.6}, "C 2p": {"electrons_per_atom": 3.3, "centre_eV": -3.64, "lower_mark_eV": -7.3, "upper_mark_eV": -1.1}, "P 3p": {"electrons_per_atom": 1.3, "centre_eV": -5.19, "lower_mark_eV": -9.3, "upper_mark_eV": -2.1}, "O 2p": {"electrons_per_atom": 5.1, "centre_eV": -2.92, "lower_mark_eV": -7.1, "upper_mark_eV": -0.5}}, "shares_within_0.3_eV_of_the_valence_band_top_percent": {"O 2p": 69, "C 2p": 17, "Zn 3d": 9, "H 1s": 1, "P 3p": 1, "the rest": 4}, "shares_within_0.3_eV_of_the_conduction_band_bottom_percent": {"H 1s": 17, "O 2p": 5, "C 2p": 5, "P 3p": 4, "the rest": 69}, "shares_of_the_highest_filled_state_percent": {"O 2p": 64, "C 2p": 21, "Zn 3d": 8, "P 3p": 1, "H 1s": 1, "the rest": 4}, "shares_of_the_lowest_empty_state_percent": {"H 1s": 19, "C 2p": 5, "O 2p": 4, "P 3p": 2, "the rest": 69}}, "structure": {"cell": {"a": 8.584, "b": 4.99, "c": 19.429, "beta": 114.15}, "sites": [["Zn", "4e", 0.1257, 0.0798, 0.1906], ["H", "4e", 0.1102, 0.1566, 0.5182], ["H", "4e", 0.1246, 0.7039, 0.4657], ["H", "4e", 0.1319, 0.1127, 0.3884], ["H", "4e", 0.3323, 0.1858, 0.5549], ["H", "4e", 0.3477, 0.7086, 0.5091], ["H", "4e", 0.355, 0.1139, 0.4336], ["H", "4e", 0.4632, 0.0249, 0.8615], ["H", "4e", 0.4661, 0.1013, 0.3121], ["C", "4e", 0.2286, 0.0405, 0.5412], ["C", "4e", 0.2354, 0.6625, 0.9834], ["C", "4e", 0.2431, 0.5176, 0.9156], ["P", "4e", 0.2534, 0.7332, 0.8441], ["P", "4e", 0.2502, 0.6086, 0.1286], ["O", "4e", 0.0962, 0.5932, 0.3088], ["O", "4e", 0.1276, 0.6574, 0.6115], ["O", "4e", 0.2379, 0.0989, 0.6825], ["O", "4e", 0.2896, 0.5641, 0.7865], ["O", "4e", 0.4161, 0.5916, 0.3896], ["O", "4e", 0.438, 0.7332, 0.1655]], "relaxed_in": "r²SCAN+rVV10", "starting_structure": "a measured one from the Crystallography Open Database"}, "ground_state": {"method": "r²SCAN+rVV10", "program": "our DFT code", "energy_above_hull_meV_per_atom": 41, "magnetic_order": "none"}, "notes_on_the_results": {"notes": ["The rest of the states lies in shells that aren't named, such as most elements' outer s, or in no orbital, as between the atoms. At the conduction-band bottom it is so large that the named shells are a poor description. Most metals' empty p shells aren't projected on, so their neighbours' counts and shares take in part of that weight."]}, "run_times": {"this_property": ["Our DFT code, r²SCAN+rVV10 single point with density of states (80 atoms, 45 k-points, 308-point k-mesh for the density of states): 2.9 min on 16 vCPUs (AMD EPYC)."]}}